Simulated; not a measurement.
{"formula": "Sr3Rh3P2", "space_group": "Pnma", "property": "Bader charges", "method": {"name": "r²SCAN, with Bader's analysis of the density", "program": "our DFT code", "known_error": "In our tests on over 100 crystals, our DFT code's and VASP's mean charges of an element differed by 0.01 e in the median, and by about 0.3 e at most, in perchlorates, where our DFT code's match a calculation with all the electrons."}, "notes": ["Sites are numbered by element in the order of the structure's list, and are given only where an element's atoms differ by 0.05 e or more.", "A Bader charge is not an oxidation state: in a salt it's usually smaller, and in an alloy it also counts how the atoms share the space.", "Our own script averages the atoms' charges, and gives any maximum of the density on a bond between two like atoms of a non-metal or metalloid to those atoms.", "Electrons between the atoms, as in an electride, count as an atom's unless the density has a maximum there."], "values": {"mean_charges_e": {"Sr": 1.3, "Rh": -0.82, "P": -0.71}, "charges_of_unlike_sites_e": {"Sr1": 1.25, "Sr2": 1.32, "Rh1": -1.22, "Rh2": -0.62}, "mean_basin_volumes_Å3": {"Sr": 18.8, "Rh": 24.4, "P": 19.8}}, "structure": {"cell": {"a": 7.812, "b": 14.716, "c": 5.888}, "sites": [["Sr", "4c", 0.1658, 0.25, 0.0917], ["Sr", "8d", 0.0189, 0.1091, 0.6298], ["Rh", "4c", 0.322, 0.25, 0.517], ["Rh", "8d", 0.1439, 0.0379, 0.1135], ["P", "8d", 0.1413, 0.5929, 0.8748]], "relaxed_in": "r²SCAN", "starting_structure": "a calculated one from the Alexandria database"}, "ground_state": {"method": "r²SCAN", "program": "our DFT code", "energy_above_hull_meV_per_atom": 42, "magnetic_order": "none"}, "run_times": {"this_property": ["Our DFT code, r²SCAN single point with Bader charges (32 atoms, 140 k-points): 60 s on 16 vCPUs (Intel Xeon)."]}}